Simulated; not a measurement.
{"formula": "KPbGaTe3", "space_group": "Cmcm", "property": "electric field gradients and quadrupole couplings", "method": {"name": "r²SCAN+rVV10", "program": "dft", "known_error": "In our tests on 74 crystals, 83 quadrupole couplings of various elements lay typically 10% from the measured ones, and within 25% four times in five, though small ones can be far off."}, "notes": ["The gradients are for atoms at rest. Vzz is the tensor's principal value of largest size. A coupling is the size of eQVzz/h, for the isotope's tabulated quadrupole moment Q (Stone, IAEA, INDC(NDS)-0833, 2021). A site's number counts its element's sites in the structure's order.", "Spin–orbit coupling is left out, which can move the gradients at and beside Pb and Te. In our tests it moved some heavy elements' by next to nothing, and Bi's in Bi₂Se₃ by over half.", "We haven't compared a gradient at Pb with measurement, so the known error doesn't cover it.", "The remaining notes are on the crystal's structure and ground state.", "The ground state's two gaps alone don't show whether spin–orbit coupling has inverted the bands.", "Without spin–orbit coupling, the gap in r²SCAN+rVV10 of a compound of Pb, Bi or Po can be far wider than the real one, as it is in PbTe and Bi₂Te₃.", "With spin–orbit coupling a gap in r²SCAN+rVV10 is usually too narrow, unless the bands are inverted, so it needn't be nearer the real one than the gap without."], "structure": {"cell": {"a": 4.432, "b": 15.357, "c": 12.192}, "sites": [["K", "4c", 0, 0.2579, 0.25], ["Pb", "4a", 0, 0, 0], ["Ga", "4c", 0, 0.5497, 0.25], ["Te", "4c", 0, 0.9399, 0.25], ["Te", "8f", 0, 0.3583, 0.5716]], "relaxed_in": "r²SCAN+rVV10", "starting_structure": "a calculated one from the Open Quantum Materials Database"}, "values": {"sites": {"K": {"Vzz_1e21_V_per_m2": 0.34, "asymmetry": 0.65, "isotope": "39K", "quadrupole_coupling_size_MHz": 0.498, "highest_NQR_line_MHz": 0.266}, "Pb": {"Vzz_1e21_V_per_m2": 9.38, "asymmetry": 0.05}, "Ga": {"Vzz_1e21_V_per_m2": -6.6, "asymmetry": 0.5, "Vzz_axis": "along c", "isotope": "69Ga", "quadrupole_coupling_size_MHz": 27.3, "highest_NQR_line_MHz": 14.2}, "Te1": {"Vzz_1e21_V_per_m2": 19.9, "asymmetry": 0.01}, "Te2": {"Vzz_1e21_V_per_m2": 32.4, "asymmetry": 0.23}}}, "ground_state": {"method": "r²SCAN+rVV10", "program": "dft", "energy_above_hull_meV_per_atom": 39, "magnetic_order": "none"}, "notes_on_the_results": {"notes": ["By Löwdin's projections, Ga's p orbital along the axis of Vzz holds 0.66 electrons, and the two across it 0.62 each on average. These counts move charge from anions to cations, so they compare only between sites with like neighbours, and to about 0.03 electron. In our tests an imbalance of under 0.2 electron followed the gradient poorly."]}, "run_times": {"this_property": ["r²SCAN+rVV10 single point with electric field gradients (12 atoms, 96 k-points): 50 s on 4 vCPUs (Intel Xeon).", "r²SCAN+rVV10 single point (12 atoms, 96 k-points): 86 s on 4 vCPUs (Intel Xeon).", "Together these used 9.1 vCPU-minutes."]}}